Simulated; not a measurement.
{"formula": "BaRhSn", "space_group": "C2/m", "property": "relaxed structure and formation energy", "method": {"name": "r²SCAN", "program": "dft", "known_error": "On alloys and other crystals with few anions or none in our tests, it missed measured formation enthalpies by 0.05 eV per atom and volumes by 1.5% on average. Its competing phases and elements may have used any of our builds. Put on one zero, their energies agreed within 0.13 meV per atom in nine of ten, but about one magnetic run in fifty ended in another state."}, "notes": ["A learned potential took the relaxation's first steps, and DFT finished it. No distortion of lower symmetry was looked for, except any that an order of spins or orbitals brings, so the crystal may be unstable against one.", "The values with spin–orbit coupling rest on a further run, with no atom moved. All the others leave it out.", "The hull is built from a list of measured and predicted phases of these elements, in the same method. Most of those were relaxed by a learned potential and then loosely by DFT, which in a few left the potential's cell as it was.", "In our tests the cohesive energies of 22 transition metals missed by 0.4 eV per atom on average, and a compound carries its elements' errors in proportion.", "The states at the Fermi level are averaged over about 0.1 eV.", "The formation energy is relative to bcc Ba, fcc Rh and grey Sn.", "r²SCAN puts grey tin, the reference for Sn, about 0.1 eV per atom too far below white tin, the metal (against the real difference in Mehl et al., arXiv:2010.07168). So a metal's formation energy can be about 0.1 eV too high for each Sn atom, as our fit to measured intermetallics also finds, with a wide scatter. That changes its energy above the hull only where elemental Sn is a competing phase."], "values": {"formation_energy_eV_per_atom": -0.673, "energy_above_hull_meV_per_atom": 0, "cohesive_energy_eV_per_atom": 4.25, "band_gap_eV": 0.0, "states_at_fermi_level_per_eV_per_atom": 0.42, "unenhanced_sommerfeld_coefficient_mJ_per_K2_per_mol_of_atoms": 1.0, "density_g_per_cm3": 6.96, "volume_Å3_per_atom": 28.53, "magnetic_order": "none", "formation_energy_with_spin_orbit_eV_per_atom": -0.673, "band_gap_with_spin_orbit_eV": 0.0, "states_at_fermi_level_with_spin_orbit_per_eV_per_atom": 0.42, "dimensions_of_bonding": 3, "is_polar": false, "nearest_neighbours_Å": {"Rh–Sn": 2.63, "Ba–Rh": 2.96}, "neighbours": {"Ba": "4 Rh (1 at 2.96, 1 at 3.25 and 2 at 3.63 Å) and 5 Sn (2 at 3.68, 2 at 3.69 and 1 at 3.73 Å) [2 more Sn at 3.91 Å]", "Rh": "3 Sn (2 at 2.63 and 1 at 2.66 Å), 2 Rh at 2.91 Å and 4 Ba (1 at 2.96, 1 at 3.25 and 2 at 3.63 Å)", "Sn": "3 Rh (2 at 2.63 and 1 at 2.66 Å), 1 Sn at 3.42 Å and 5 Ba (2 at 3.68, 2 at 3.69 and 1 at 3.73 Å) [2 more Ba at 3.91 Å]"}, "shortest_distances_of_other_pairs_Å": {"Ba–Ba": 3.91}, "lowest_mixture_of_other_formulas": [{"formula": "BaRh3Sn2", "space_group": "P6/mmm", "share_of_atoms": 0.667, "formation_energy_eV_per_atom": -0.59, "structure_is_from": "Alexandria"}, {"formula": "Ba2Sn", "space_group": "Pnma", "share_of_atoms": 0.333, "formation_energy_eV_per_atom": -0.769, "structure_is_from": "the Materials Project"}], "energy_above_that_mixture_meV_per_atom": -23}, "structure": {"cell": {"a": 12.387, "b": 4.744, "c": 5.923, "beta": 100.33}, "sites": [["Ba", "4i", 0.1212, 0, 0.3295], ["Rh", "4i", 0.1989, 0, 0.8843], ["Sn", "4i", 0.3951, 0, 0.1531]], "relaxed_in": "r²SCAN", "before_relaxation": {"source": "a calculated one from the Open Quantum Materials Database", "space_group": "C2/m", "cell": {"a": 12.571, "b": 4.734, "c": 6.003, "beta": 100.9}, "sites": [["Ba", "4i", 0.1198, 0, 0.3262], ["Rh", "4i", 0.2012, 0, 0.8788], ["Sn", "4i", 0.3951, 0, 0.1597]]}}, "notes_on_the_results": {"notes": ["Another structure of this formula, one from OQMD in space group P2_1/c, lies 2 meV per atom below the crystal, which counts as a tie, and its volume is about 3% larger.", "No lower state came from starting with parallel or opposed spins."]}, "run_times": {"relaxation_and_ground_state": ["The learned potential PET-MAD, first guess at the structure, which DFT may not use (6 atoms): 12 s on 4 vCPUs (AMD EPYC).", "r²SCAN single point, 9 runs (6 atoms): from 11 s (240 k-points, light settings) to 31 s (576 k-points) on 4 vCPUs (AMD EPYC), summing to 2.7 min.", "r²SCAN single point, 4 runs (12 atoms, spin-polarised, light settings): from 8 s (108 k-points) to 12 s (120 k-points) on 16 vCPUs (AMD EPYC), summing to 41 s.", "r²SCAN relaxation (6 atoms, 240 k-points, 6 steps): 9 s on 16 vCPUs (AMD EPYC).", "r²SCAN single point with band energies (6 atoms, 288 k-points, bands at 404 k-points): 16 s on 16 vCPUs (AMD EPYC).", "r²SCAN single point with density of states (6 atoms, 135 k-points, 1,080-point k-mesh for the density of states): 10 s on 16 vCPUs (AMD EPYC).", "r²SCAN+SOC single point with density of states (6 atoms, 135 k-points, 1,080-point k-mesh for the density of states): 22 s on 16 vCPUs (AMD EPYC).", "Together these used 38 vCPU-minutes."]}}